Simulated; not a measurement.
{"formula": "V2O5", "space_group": "P2_1/m", "property": "point defect", "of": {"defect": "S on O's site", "site": ["O", "2e", 0.6765, 0.25, 0.0038]}, "method": {"name": "HSE06 supercell at one k-point, with the atoms held where r²SCAN+rVV10 left them after a search in PBEsol, and corrected for its size", "program": "VASP 6.6.1, with our DFT code for the band gap and the permittivities, and pydefect 0.10.1 for the correction", "known_error": "This sort of defect wasn't checked systematically, but donors' levels deeper than 0.1 eV were 0.3 eV from measured ones on average, and anion vacancies' 0.5 eV."}, "notes": ["VASP then ran HSE06 on six of the defect's structures and on the perfect cell, with the atoms held. Those are the states that were stable in r²SCAN or might become so, and the hybrid hasn't tested any other charge. The valence-band top is the perfect cell's highest level, moved by r²SCAN's step from its k-point to the true top, and the gap of 2.9 eV is HSE06's by our DFT code.", "No charge more positive than +4 was calculated, though it may reach one, so a level may be missing. An electron that might trap itself beside it wasn't sought. Only the nearest neighbours are listed, so longer bonds may be left out.", "In such a compound of V, HSE06's gap may be too wide as well as too narrow, and the levels' depths err with it.", "The remaining notes are on the crystal's structure and ground state.", "The measured crystal that matches it was made under high pressure, and may be only metastable at normal pressure.", "A real form can lie above another if it is made at high pressure or temperature. DFT can also misrank two forms, as r²SCAN puts rutile above anatase, and hcp Co above bcc.", "The gap in r²SCAN+rVV10 is typically 20 to 30% too narrow, by our tests."], "caution": "Some of these results are doubtful; see the notes after them.", "structure": {"cell": {"a": 6.261, "b": 3.537, "c": 7.043, "beta": 90.46}, "sites": [["V", "2e", 0.1953, 0.25, 0.4002], ["V", "2e", 0.742, 0.25, 0.2181], ["O", "2e", 0.0369, 0.25, 0.1983], ["O", "2e", 0.261, 0.25, 0.6958], ["O", "2e", 0.4397, 0.25, 0.3242], ["O", "2e", 0.6765, 0.25, 0.0038], ["O", "2e", 0.8542, 0.25, 0.5325]], "relaxed_in": "r²SCAN+rVV10", "starting_structure": "a measured one from the Crystallography Open Database"}, "values": {"host_band_gap_eV": 2.89, "stable_charges": null, "transition_levels": [{"charges": "+4/+1", "above_valence_band_eV": null, "below_conduction_band_eV": null}, {"charges": "+1/0", "above_valence_band_eV": null, "below_conduction_band_eV": null}]}, "ground_state": {"method": "r²SCAN+rVV10", "program": "our DFT code", "energy_above_hull_meV_per_atom": 16, "magnetic_order": "none"}, "notes_on_the_results": {"notes": ["Charges from +4 to −2 were calculated, in a supercell of 84 atoms whose images lie 10.0 Å apart. There, at one mean-value k-point, away from Γ, VASP relaxed 25 defect structures with PBEsol, and then, with r²SCAN+rVV10, the best at each charge that the defect held. A relaxation stops, often at its first step in the second functional, once it is predicted to gain under 4 meV more in the first or 8 meV in the second, and that gain is counted. One that runs out of steps may have up to 50 meV left. The size correction (after Kumagai and Oba) uses a static permittivity of 6 to 48 by axis. Of three sites it is on the one that is lowest at a charge of 0, by 0.89 and 2.06 eV in PBEsol. Its other charges were started only there, and on another site its levels may differ. Of the five sites that O has, only three were calculated.", "As the Fermi level rises through the gap, the defect's charge seems to go from +4 to +1, then 0. (+4/+1) isn't settled: at a charge of +3, its electron might trap itself in so polar a crystal, and no distortion that would trap it was calculated. Whatever that state's energy, the charges +4 and +2 cross 2.29 eV above the valence-band top and 0.60 eV below the conduction-band bottom. The charge of +1 may not be stable at all, since the state at a charge of +3 may lie lower. (+1/0) isn't settled, and came out 2.71 eV above the valence-band top and 0.18 eV below the conduction-band bottom. No negative state was found to be stable in the gap.", "Counting from the valence-band top, the study from r²SCAN+rVV10's energies, in the same gap, has (+4/+2) at 2.08 eV; (+2/+1) at 2.19 eV; (+1/0) at 2.36 eV.", "At a charge of 0, it has 1 V at 1.97 Å, where O had 1 V at 1.56 Å. At a charge of +1, with one unpaired electron and 63% of the atoms' spin on one V, it has 1 O at 1.61 Å, where O had 1 V at 1.56 Å (of which 1 V is now 2.19 Å away), and lies 0.6 Å off the site, and one O atom has moved 0.7 Å towards the defect's site. At a charge of +4, it has 2 O at 1.52 to 1.58 Å, where O had 1 V at 1.56 Å (of which 1 V is now 2.45 Å away), and lies 0.7 Å off the site, and 2 O atoms have moved 0.9 to 1.0 Å towards the defect's site.", "At a charge of +4, HSE06 leaves a force of 1.4 eV/Å, net of any in the perfect cell, on an atom, so that state might gain up to some tenths of an eV by relaxing.", "These further numbers aren't settled. By HSE06's own states, at +4, +3, +2, +1 and 0, (+4/+1) lies 0.73 eV below the conduction-band bottom, and (+4/+3) lies 0.17 eV inside the conduction band.", "The remaining notes are on the crystal's structure and ground state.", "The crystal lies 16 meV per atom above another structure of this formula, one from our own calculations in space group P4/n."]}, "run_times": {"this_property": ["Our DFT code, r²SCAN single point, 2 runs (14 atoms): 8 s (60 k-points) and 17 s (252 k-points) on 4 vCPUs.", "Our DFT code, r²SCAN single point with band energies (14 atoms, 60 k-points, bands at 137 k-points): 7 s on 16 vCPUs (AMD EPYC).", "Our DFT code, r²SCAN single point with band energies, 4 runs (14 atoms): from 6 s (60 k-points, bands at 10 k-points) to 11 s (108 k-points, bands at 4 k-points) on 4 vCPUs, summing to 37 s.", "Our DFT code, HSE06 single point with band energies (14 atoms, 72 k-points, bands at 6 k-points): 93 s on 16 vCPUs (AMD EPYC).", "Our DFT code, r²SCAN DFPT Γ-point phonons, permittivity and Born charges with their ground state (14 atoms, 96 k-points, further k-points of its own for the field's response): 23 s on 16 vCPUs (AMD EPYC).", "pydefect, finite-size charge corrections, 35 runs: 2 to 5 s each on 4 vCPUs, summing to 1.7 min.", "Its runs, timed or not, include those on the perfect crystal, and the semilocal search for the defect's structures."]}}